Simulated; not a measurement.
{"formula": "K4Ni(N3)6·2H2O", "space_group": "P-1", "property": "band gap", "method": {"name": "HSE06, without phonons or spin–orbit coupling", "program": "dft", "known_error": "In our tests on 44 magnetic insulators of 3d metals, HSE06 missed the measured gap, mostly an edge of absorption, by 0.7 eV on average, and was usually too wide."}, "notes": ["Excitations within a partly filled d shell can absorb light far below this gap.", "Coordinates of k are in the reciprocal axes of the conventional cell.", "The remaining notes are on the crystal's structure and ground state.", "r²SCAN makes azides too stable beside N₂. So an azide can seem stable though the real one would release energy by giving off N₂.", "r²SCAN can choose the wrong magnetic order, or give one to a crystal that really has none."], "caution": "The crystal's structure or ground state is in some doubt; see the notes after the results.", "structure": {"cell": {"a": 6.457, "b": 11.038, "c": 11.203, "alpha": 79.82, "beta": 89.09, "gamma": 83.57}, "sites": [["K", "2i", 0.1618, 0.01, 0.364], ["K", "2i", 0.2167, 0.9886, 0.8694], ["K", "2i", 0.2304, 0.5929, 0.0684], ["K", "2i", 0.2631, 0.4138, 0.429], ["Ni", "2i", 0.265, 0.4954, 0.7473], ["O", "2i", 0.2312, 0.9965, 0.1182], ["O", "2i", 0.2632, 0.0014, 0.6088], ["N", "2i", 0.0078, 0.6916, 0.8217], ["N", "2i", 0.0125, 0.4032, 0.2105], ["N", "2i", 0.0297, 0.7833, 0.8547], ["N", "2i", 0.0306, 0.2995, 0.7217], ["N", "2i", 0.019, 0.7903, 0.22], ["N", "2i", 0.0463, 0.7855, 0.5313], ["N", "2i", 0.0791, 0.3922, 0.6627], ["N", "2i", 0.1687, 0.6993, 0.5556], ["N", "2i", 0.2452, 0.3793, 0.9217], ["N", "2i", 0.2921, 0.6103, 0.5797], ["N", "2i", 0.3462, 0.2828, 0.9469], ["N", "2i", 0.4489, 0.1872, 0.9726], ["N", "2i", 0.4496, 0.6071, 0.8297], ["N", "2i", 0.4581, 0.2032, 0.276], ["N", "2i", 0.464, 0.6174, 0.2868], ["N", "2i", 0.4795, 0.7138, 0.3161], ["N", "2i", 0.4942, 0.703, 0.7764], ["N", "2i", 0.4924, 0.8088, 0.3454], ["H", "2i", 0.3061, 0.0673, 0.0869], ["H", "2i", 0.3356, 0.073, 0.6141], ["H", "2i", 0.3293, 0.9228, 0.1218], ["H", "2i", 0.3612, 0.9285, 0.6376]], "relaxed_in": "r²SCAN", "starting_structure": "a calculated one from the Materials Cloud three-dimensional crystals database, as copied in the data set Massive Atomic Diversity"}, "values": {"band_gap_eV": 4.03, "gap_type": "direct", "valence_top_at": "zone-boundary point k = (0, 0, 0.5)", "conduction_bottom_at": "zone-boundary point k = (0, 0, 0.5)", "least_direct_gap_eV": 4.03}, "ground_state": {"method": "r²SCAN", "program": "dft", "energy_above_hull_meV_per_atom": 188, "band_gap_eV": 2.37, "magnetic_order": "antiferromagnetic", "kind_of_order_is_decided_in_this_method": false}, "notes_on_the_results": {"notes": ["The valence bands are as high at Γ, to within 0.01 eV.", "The remaining notes are on the crystal's structure and ground state.", "The magnetic order is undecided, since the lowest states are too close to rank with confidence.", "The gap depends on the order: in r²SCAN and on the same k-points, another state, with a net moment of 2.0 μB per formula unit, has a gap that is 0.05 eV narrower."]}, "run_times": {"this_property": ["HSE06 single point with band energies (58 atoms, 12 k-points, bands at 4 k-points, spin-polarised): 3.4 min on 32 vCPUs (Intel Xeon)."]}}